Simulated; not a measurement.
{"material": "V3Co", "space_group": "Pm-3n (223)", "method": "Plane-wave PAW DFT in our DFT code, on a perfect, fully ordered crystal, which may really be disordered, or stable only at another pressure or temperature. The main method, r²SCAN, relaxed it at 0 K within its space group, and searched its primitive cell for a lower electronic or magnetic state. Its Fermi surface is in r²SCAN, PBEsol, LAK (the meta-GGA of Lebeda, Aschebrock and Kümmel) and HSE06, all from that structure and any moments, with no further search. Spin–orbit coupling is left out unless it's named. The interpolated bands were cut into sheets at a row of energies, for a thermal mean at 295 K, and Chambers's formula was summed over the electrons' semiclassical orbits on them, without magnetic breakdown. Except in any section on phonons, the scattering isn't calculated. Every state is assumed to have either the same mean free path λ or the same relaxation time, whose size then cancels from the weak-field Hall coefficient. In PBEsol and HSE06 the sheets are the program's coarser ones, since the run with the usual ones failed. The Hall tensors for assumed scattering in PBEsol and HSE06, at 295 K, and any bands' parts of them, come instead from further runs, in which our own code summed the weak-field limit of Chambers's formula over the sheets' triangles, with no orbits. Those sheets were cut at the usual accuracy.", "definitions": "The Hall tensor R is that of E = (R B) × J, and is negative for electrons. Its mean is a third of its trace. The Hall density is 1/|eR|, from that mean, and counts the carriers only for a single round pocket. ρλ is the resistivity times an equal path, and its mean is that of the mean conductivity. The Hall mobility is the size of the mean R over the mean resistivity, so in an anisotropic metal it mixes directions. It's left out where the anisotropy is extreme, or puts it above the mobility for every choice of axes. The ballistic conductance is per area of the named plane. x lies along a, y in the plane of a and b, and z at right angles to both.", "tests": "Our tests, as shares of a Hall tensor's largest component (or of 0.5e-10 m³/C, if that is more), for assumed scattering: in the main method, finer meshes and sheets moved about 4,000 metals' tensors at 0 K by a median 0.3%, about one in 100 by over 10%, and the worst by 56%. Our own sum over the triangles stands in for the orbits where the usual sheets failed, where ρλ differs over tenfold between directions, or where the tensors at 0 and 295 K lie very far apart. In PBEsol, VASP with BoltzTraP2 repeated 131 cells of up to 8 atoms within a median 2.5% for equal paths and 5% for equal times, though a tenth were over about 20% off, and the worst 73%. The finer settings moved the mean transverse magnetoresistance at 100 T nm by a median 0.3% of itself and up to 20%, where it's over 0.001%. HSE06's k-mesh is twice as coarse as the others', and neither it nor the phonons' meshes were tested.", "lab_check": "Our Hall coefficients missed their lab check, which was fixed beforehand for equal paths. In 15 nonmagnetic compounds at room temperature, two of them silicides and none an aluminide, the main method's differed from the measured ones by a median 59%, with one sign wrong, and 5 of 14 elements' signs were wrong too. For equal times the compounds' differed by 57%, with no sign wrong. With the phonons' own scattering they differed by 39%, with no sign wrong, in the 14 that gave a value. Most of the measurements are of films or were read off figures, and three doubtful ones were left out. Other studies of three of our worst misses, which we looked for only afterwards, differ from those used by up to tenfold and lie nearer to ours, so these figures may overstate our errors up to twofold.", "series": ["Crystals in Pm-3n with 6 V and 2 X in the primitive cell: Hall coefficients"], "doubts": ["Some of these results are doubtful; see the notes after them."], "with_the_phonons'_scattering": {"method": "The linearised Boltzmann equation was solved at 295 K, at each functional's own 0 K lattice and without spin–orbit coupling, with harmonic phonons and their couplings from density-functional perturbation theory. It leaves out thermal expansion, anharmonicity, defects and all other scattering. The mean free path is ρλ over the resistivity, averaged over three axes.", "by_method": {"r²SCAN": {"Hall_coefficient_1e-10_m3_C": 1.23, "resistivity_uohm_cm": 21.9, "mean_free_path_nm": 6.35, "Hall_mobility_cm2_V_s": 5.6, "cell_lengths_A": [4.615, 4.615, 4.615]}}, "the_resistivity's_lab_check": "This method missed its lab check. At room temperature the main method differed from the measured phonon-limited resistivities of 10 compounds by a factor of 1.6 on average (7 too low). Studies of one compound can differ by 70%. It differed from 16 less certain values, most of which include defects' resistance, by a factor of 1.9 on average (15 too low)."}, "Hall_coefficient_at_295_K_for_assumed_scattering_1e-10_m3_C": {"r²SCAN": {"equal_mean_free_paths": 1.06, "equal_relaxation_times": 0.672}, "PBEsol": {"equal_mean_free_paths": 0.329, "equal_relaxation_times": -0.183}, "LAK": {"equal_mean_free_paths": 1.69, "equal_relaxation_times": 1.36}, "HSE06": {"equal_mean_free_paths": 3.0, "equal_relaxation_times": 3.33}}, "its_mean_for_equal_paths": {"sign": "All 4 methods with a value have it positive, though they share that assumption.", "range_across_methods_1e-10_m3_C": 2.67, "as_percent_of_their_mean_size": 180.0, "equal_times_give_the_opposite_sign_in": ["PBEsol"]}, "from_that_mean": {"r²SCAN": {"sign": "as of holes", "Hall_density_1e22_per_cm3": 5.89, "Hall_density_per_atom": 0.724, "Hall_mobility_for_each_nm_of_path_cm2_V_s": 0.763}, "LAK": {"sign": "as of holes", "Hall_density_1e22_per_cm3": 3.7, "Hall_density_per_atom": 0.455, "Hall_mobility_for_each_nm_of_path_cm2_V_s": 1.13}, "HSE06": {"sign": "as of holes", "Hall_density_1e22_per_cm3": 2.08, "Hall_density_per_atom": 0.255, "Hall_mobility_for_each_nm_of_path_cm2_V_s": 1.87}}, "by_band_in_r²SCAN_for_equal_paths": {"about": "The bands near the Fermi level, upwards in energy, but for those with next to no part. Two that a screw axis sticks together on a face of the zone count as one.", "bands": [{"percent_of_the_conductivity": 0.4, "part_of_the_mean_Hall_coefficient_1e-10_m3_C": 0.272}, {"percent_of_the_conductivity": 64.4, "part_of_the_mean_Hall_coefficient_1e-10_m3_C": 2.19}, {"percent_of_the_conductivity": 34.9, "part_of_the_mean_Hall_coefficient_1e-10_m3_C": -1.34}, {"percent_of_the_conductivity": 0.3, "part_of_the_mean_Hall_coefficient_1e-10_m3_C": -0.062}]}, "magnetoresistance": {"about": "The rise of the resistivity in a field, in % and to no finer than 0.001, for equal paths. It depends only on the field times the path. A mean is over fields and currents along x, y and z. These values have no lab check.", "transverse_mean": {"r²SCAN": {"100 T nm": 0.82, "1000 T nm": 26.0}, "PBEsol": {"100 T nm": 0.97, "1000 T nm": 24.0}, "LAK": {"100 T nm": 0.67, "1000 T nm": 26.0}, "HSE06": {"100 T nm": 1.3, "1000 T nm": 39.0}}, "longitudinal_mean": {"r²SCAN": {"100 T nm": 0.36, "1000 T nm": 4.0}, "PBEsol": {"100 T nm": 0.47, "1000 T nm": 4.7}, "LAK": {"100 T nm": 0.2, "1000 T nm": 3.3}, "HSE06": {"100 T nm": 0.28, "1000 T nm": 3.5}}}, "Fermi_surface": {"r²SCAN": {"rho_lambda_1e-16_ohm_m2": 13.9, "mean_speed_1e5_m_s": 3.52, "ballistic_conductance_1e15_S_m2": {"(001)": 0.525, "(110)": 0.533, "(111)": 0.552}}, "PBEsol": {"rho_lambda_1e-16_ohm_m2": 13.0, "mean_speed_1e5_m_s": 3.11, "ballistic_conductance_1e15_S_m2": {"(001)": 0.562, "(110)": 0.567, "(111)": 0.591}}, "LAK": {"rho_lambda_1e-16_ohm_m2": 14.9, "mean_speed_1e5_m_s": 3.67, "ballistic_conductance_1e15_S_m2": {"(001)": 0.495, "(110)": 0.498, "(111)": 0.512}}, "HSE06": {"rho_lambda_1e-16_ohm_m2": 16.1, "mean_speed_1e5_m_s": 4.96, "ballistic_conductance_1e15_S_m2": {"(001)": 0.436, "(110)": 0.464, "(111)": 0.48}}}, "at_0_K": {"Hall_coefficient_1e-10_m3_C": {"r²SCAN": {"equal_mean_free_paths": 2.15, "equal_relaxation_times": 0.881}}, "largest_change_of_a_component_with_finer_meshes_and_sheets_in_r²SCAN": {"equal_mean_free_paths": {"1e-10_m3_C": 0.006, "percent_of_the_largest_component": 0.3}, "equal_relaxation_times": {"1e-10_m3_C": 0.004, "percent_of_the_largest_component": 0.5}}}, "copper_calculated_likewise": {"Hall_coefficient_at_295_K_1e-10_m3_C": {"with_the_phonons'_scattering": {"r²SCAN": -0.399, "PBEsol": -0.389, "RPBE": -0.477}, "equal_mean_free_paths": {"r²SCAN": -0.357, "PBEsol": -0.358, "LAK": -0.35, "HSE06": -0.375}, "equal_relaxation_times": {"r²SCAN": -0.452, "PBEsol": -0.453, "LAK": -0.444, "HSE06": -0.472}}, "transverse_magnetoresistance_at_100_T_nm_percent": {"r²SCAN": 0.027, "PBEsol": 0.027, "LAK": 0.027, "HSE06": 0.028}}, "structure_in_r²SCAN": {"conventional_cell": {"lengths_A": [4.6151, 4.6151, 4.6151], "angles_deg": [90.0, 90.0, 90.0]}, "primitive_vectors_A": [[4.6151, 0.0, 0.0], [0.0, 4.6151, 0.0], [0.0, 0.0, 4.6151]], "fractional_sites": [["V", 0.25, 0.0, 0.5], ["V", 0.75, 0.0, 0.5], ["V", 0.5, 0.25, 0.0], ["V", 0.5, 0.75, 0.0], ["V", 0.0, 0.5, 0.25], ["V", 0.0, 0.5, 0.75], ["Co", 0.0, 0.0, 0.0], ["Co", 0.5, 0.5, 0.5]]}, "notes_on_the_results": {"doubts": ["In HSE06 the program warned of a possible lower state, with a gap or unpaired spins, though true metals can get that warning too. None was searched for."]}, "run_times": ["r²SCAN relaxation of the crystal, with a search for lower electronic states, in our DFT code (8 atoms): 126 s on 32 vCPUs (AMD EPYC).", "r²SCAN Fermi sheets at 295 K, with their orbits in a magnetic field, in our DFT code (8 atoms): 1,421 s on 16 vCPUs (AMD EPYC 9755).", "r²SCAN Fermi sheets at 0 K, with their orbits in a magnetic field, in our DFT code, 2 runs (8 atoms): 13 to 14 s each on 16 vCPUs (AMD EPYC, Intel Xeon).", "PBEsol Fermi sheets at 295 K, with their orbits in a magnetic field, in our DFT code, in which at least one calculation stopped for want of memory: 39 s on 16 vCPUs (AMD EPYC 9R45).", "PBEsol Fermi sheets at 295 K, with their orbits in a magnetic field, in our DFT code (8 atoms): 11 s on 16 vCPUs (AMD EPYC 9R45).", "LAK Fermi sheets at 295 K, with their orbits in a magnetic field, in our DFT code (8 atoms): 59 s on 16 vCPUs (AMD EPYC 9R45).", "HSE06 Fermi sheets at 295 K, with their orbits in a magnetic field, in our DFT code, in which at least one calculation stopped for want of memory: 59 s on 16 vCPUs (AMD EPYC).", "HSE06 Fermi sheets at 295 K, with their orbits in a magnetic field, in our DFT code (8 atoms): 75 s on 16 vCPUs (Intel Xeon).", "r²SCAN phonons and their Hall coefficient, in our DFT code (8 atoms): 1,142 s on 32 vCPUs (AMD EPYC).", "PBEsol Fermi sheets at 295 K, for the sum over their triangles, in our DFT code (8 atoms): 92 s on 16 vCPUs (Intel Xeon).", "HSE06 Fermi sheets at 295 K, for the sum over their triangles, in our DFT code (8 atoms): 360 s on 16 vCPUs (Intel Xeon)."]}